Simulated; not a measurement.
{"formula": "NbPd9Cu2", "space_group": "P4/mmm", "property": "pair of antisites", "of": {"defect": "Cu and Nb on each other's sites", "charge": 0}, "method": {"name": "r²SCAN supercell, relaxed in a fixed cell", "program": "dft", "known_error": "It wasn't checked against measurement; in our tests larger cells changed it by up to 0.52 eV, and may change it by more where the two atoms aren't neighbours or leave their sites."}, "notes": ["Two nearby atoms of unlike elements, from among Cu, Nb and Pd, were exchanged in a supercell of 96 atoms that repeats every 11.0 Å, and all atoms were relaxed in the fixed cell.", "An element's sites are numbered in the order in which the structure lists them."], "caution": "Some of these results are doubtful; see the notes after them.", "values": {"energy_to_exchange_two_nearby_atoms_eV": -0.27}, "structure": {"cell": {"a": 3.899, "c": 11.508}, "sites": [["Nb", "1a", 0, 0, 0], ["Pd", "1c", 0.5, 0.5, 0], ["Pd", "2e", 0, 0.5, 0.5], ["Pd", "2h", 0.5, 0.5, 0.3336], ["Pd", "4i", 0, 0.5, 0.1675], ["Cu", "2g", 0, 0, 0.3396]], "relaxed_in": "r²SCAN", "starting_structure": "a calculated one from the Alexandria database"}, "ground_state": {"method": "r²SCAN", "program": "dft", "energy_above_hull_meV_per_atom": 47, "magnetic_order": "none"}, "notes_on_the_results": {"notes": ["The cheapest pair is Cu–Nb (3.91 Å), whose exchange takes −0.27 eV. Since that is below zero, the crystal is lower with some atoms exchanged than in this order.", "The mean distance to the atoms that were nearest to each site goes from 2.74 to 2.74 Å with Nb on Cu's site (12 Pd) and from 2.75 to 2.75 Å with Cu on Nb's site (12 Pd).", "A learned potential (PET-OMat) gave DFT its first guesses, and found no other low minimum by pushing the atoms around this pair, leaving aside any in which it goes back. Also relaxed: Nb–Pd2 (6.08 Å), 0.03 eV higher; Cu–Pd2 (2.68 Å), 0.18 eV higher; Cu–Pd3 (2.76 Å), 0.20 eV higher; Nb–Pd3 (4.73 Å), 0.21 eV higher; Cu–Pd4 (2.78 Å), 0.45 eV higher; Cu–Pd1 (4.78 Å), 0.51 eV higher; Nb–Pd4 (2.74 Å), 0.82 eV higher. Part of that comparison is only on the relaxation's coarser k-points. A further pair was relaxed only with that potential, which puts Nb–Pd1 (2.76 Å) higher, though it can misrank them."]}, "run_times": {"this_property": ["The learned potential PET-OMat, relaxations of a supercell with an antisite pair (96 atoms, 9 defect positions): 31 s on 16 vCPUs (AMD EPYC).", "r²SCAN relaxation in a fixed cell, 9 runs (96 atoms, 3×3×3 k-mesh): from 82 s to 3.9 min (both of those: 4 steps) on 16 vCPUs (AMD EPYC), summing to 23 min.", "r²SCAN single point, 18 runs (96 atoms): from 2.3 min to 11 min (both of those: 3×3×3 k-mesh, spin-polarised) on 16 vCPUs, summing to 97 min.", "r²SCAN single point, 2 runs (12 atoms): 13 s (216 k-points) and 28 s (768 k-points) on 4 vCPUs (Intel Xeon).", "Together these used 32 vCPU-hours.", "Its runs, timed or not, include those on the perfect crystal."]}}